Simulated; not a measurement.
{"pair": "Sb–Xe", "atomic_numbers": [51, 54], "series": ["Short-range repulsion between Sb and another atom", "Short-range repulsion between Xe and another atom"], "about": "The energy of two neutral atoms as they're pushed together, over that of the separate atoms in the same method. It sets how an ion scatters and slows in plasma etching, sputtering and implantation. Each value is that of the lowest electronic state found with the nuclei at rest. A real collision can be too fast to stay in that state, and can eject electrons, and in a solid the neighbours change the last few eV.", "method": "All-electron calculations in PySCF, spin-unrestricted, with scalar relativity (spin-free X2C), Gaussian nuclei, density fitting and no spin–orbit coupling. The basis is Dyall's uncontracted all-electron triple-zeta one, to which we added even-tempered diffuse functions, and d and f functions in its gaps. It has no counterpoise correction. Of the functionals, r²SCAN is the main one, and only ωB97M-V has a term for dispersion.", "search": "At each distance r²SCAN searched the spins and the numbers of filled σ, π, δ and φ orbitals, in the like double-zeta basis, with real orbitals and the symmetry C2v. It moved one electron at a time, tried the neighbouring distances' configurations and orbitals, and tried opposite spins on the two atoms. The other methods ranked up to twelve of its configurations within 2 eV of its lowest, in that basis. Its own lowest few and each of theirs were then run in the triple-zeta basis, where each method gives its lowest. They all start from r²SCAN's orbitals, so they can miss a state that it puts higher or lacks, as where Hartree–Fock would part the two spins further, or slide into another of the same symmetry. No solution's stability was tested, so one may be a saddle point, and too high. For each free atom, up to eight within 2 eV were run in every method. A d-block atom was also run from every high-spin filling of its s and d orbitals, and of their hybrids. Under about 100 eV, Hartree–Fock then made a like search of its own for the pair, and gives the lower of its two results. MP2 and CCSD(T) weren't run on that search's states.", "correlated_methods": "CCSD(T) is unrestricted MP2 in the triple-zeta basis, plus the difference between CCSD(T) and MP2 in the double-zeta one, without its highest empty orbitals. For the pair it's the lowest over the configurations that are lowest in r²SCAN, ωB97M-V or MP2. A run with an amplitude over 0.6 has broken down, and isn't counted, for the pair or for an atom. CCSD(T) also needs the same Hartree–Fock determinant in both bases. So under 100 eV it isn't given where a jump in the difference between their MP2 correlation energies suggests otherwise, as at about 0.2% of points. MP2 and CCSD(T) correlate the outer 33 of the 105 electrons, and are given only at distances where a gap still lies between those and the rest. In MP2 tests of four heavy pairs that freeze shallow shells, that raised the repulsion by up to 4% at 20 to 110 eV, and by up to 16% at a few eV.", "formulas": "ZBL, Kr–C and Molière aren't calculations of this pair. They're the general screened Coulomb formulas that simulators of sputtering and implantation use, with the last two on Firsov's screening length, as in SDTrimSP's manual (Mutzke et al., report IPP 2019-02).", "numerical_checks": "A sample of 89 pairs was searched again, about twice as widely. Atoms with open d shells are the hardest to search, and there is one such atom in 39 of those pairs, and two in 14. Of the sample's 1845 distances, the second search was over 0.05 eV lower at 5 (at worst by 0.08 eV, for Mg–La at 2.2 Å, or 4% of its energy of 2.11 eV), and the first at 4 (at worst by 0.12 eV, for Br–Zr at 2 Å, or 7.1% of its energy of -1.67 eV). At 24 test geometries of 12 pairs, a much finer grid, exact integrals on the same density, and dropping fewer nearly dependent functions each moved r²SCAN's repulsion by at most 0.004 eV, and at most 0.7%.", "lab_check": "This sort of pair hasn't been checked against measurements, which we have only for pairs of noble gases. Pairs of noble gases missed our check against 26 curves of 14 pairs, which were fitted to the scattering of fast beams between 1954 and 1974, and mostly come from one review (Leonas, Sov. Phys. Usp. 15, 266 (1973)). At the middles of those curves, from 0.4 to 78 eV, r²SCAN's closest approach is off by a mean 5.4% (the mark was 5%, the signed mean is +3.7% and the worst 13%), CCSD(T)'s by 5.4% and the ZBL formula's by 9.7%. In its changes between pairs, of a mean 0.61 Å, r²SCAN is off by 21% (the mark was a third), with the right sign in 219 of the 222 over 0.1 Å.", "free_atoms_in_r²SCAN": {"Sb": {"spin": 3, "highest_filled_level_eV": -5.83}, "Xe": {"spin": 0, "highest_filled_level_eV": -8.59}}, "energies_eV": [{"distance_Å": 0.35, "r²SCAN": 9899.7, "LDA": 9871.9, "PBE0": 9893.8, "ωB97M-V": 9900.0, "Hartree–Fock": 9916.3, "ZBL": 10358.7, "Kr–C": 9480.0, "Molière": 10769.2}, {"distance_Å": 0.4, "r²SCAN": 6947.4, "LDA": 6923.5, "PBE0": 6943.8, "ωB97M-V": 6949.2, "Hartree–Fock": 6968.5, "ZBL": 7132.4, "Kr–C": 6476.2, "Molière": 7695.0}, {"distance_Å": 0.45, "r²SCAN": 5007.0, "LDA": 4983.9, "PBE0": 5003.6, "ωB97M-V": 5008.6, "Hartree–Fock": 5031.2, "ZBL": 5050.1, "Kr–C": 4543.6, "Molière": 5615.3}, {"distance_Å": 0.5, "r²SCAN": 3700.7, "LDA": 3680.6, "PBE0": 3698.4, "ωB97M-V": 3702.8, "Hartree–Fock": 3725.4, "ZBL": 3657.5, "Kr–C": 3258.8, "Molière": 4161.4}, {"distance_Å": 0.6, "r²SCAN": 2076.4, "LDA": 2060.4, "PBE0": 2076.0, "ωB97M-V": 2080.2, "Hartree–Fock": 2102.6, "ZBL": 2022.0, "Kr–C": 1766.9, "Molière": 2361.8}, {"distance_Å": 0.7, "r²SCAN": 1236.9, "LDA": 1224.2, "PBE0": 1236.7, "ωB97M-V": 1240.1, "Hartree–Fock": 1259.0, "ZBL": 1178.4, "Kr–C": 1010.2, "Molière": 1382.0}, {"distance_Å": 0.8, "r²SCAN": 790.0, "LDA": 779.8, "PBE0": 789.5, "ωB97M-V": 792.4, "Hartree–Fock": 806.7, "MP2": 795.1, "CCSD(T)": 797.7, "ZBL": 714.2, "Kr–C": 600.1, "Molière": 826.2}, {"distance_Å": 0.9, "r²SCAN": 506.2, "LDA": 498.3, "PBE0": 505.3, "ωB97M-V": 507.5, "Hartree–Fock": 517.6, "MP2": 508.6, "CCSD(T)": 510.5, "ZBL": 446.6, "Kr–C": 366.6, "Molière": 501.9}, {"distance_Å": 1.0, "r²SCAN": 327.1, "LDA": 321.2, "PBE0": 326.4, "ωB97M-V": 328.0, "Hartree–Fock": 335.2, "MP2": 328.2, "CCSD(T)": 329.5, "ZBL": 286.6, "Kr–C": 228.5, "Molière": 308.7}, {"distance_Å": 1.1, "r²SCAN": 216.4, "LDA": 211.8, "PBE0": 215.8, "ωB97M-V": 217.0, "Hartree–Fock": 222.2, "MP2": 216.6, "CCSD(T)": 217.7, "ZBL": 188.2, "Kr–C": 144.6, "Molière": 191.8}, {"distance_Å": 1.2, "r²SCAN": 147.2, "LDA": 143.5, "PBE0": 146.7, "ωB97M-V": 147.6, "Hartree–Fock": 151.7, "MP2": 147.0, "CCSD(T)": 147.9, "ZBL": 126.1, "Kr–C": 92.62, "Molière": 120.2}, {"distance_Å": 1.3, "r²SCAN": 102.5, "LDA": 99.28, "PBE0": 102.1, "ωB97M-V": 102.7, "Hartree–Fock": 106.2, "MP2": 102.1, "CCSD(T)": 102.9, "ZBL": 86.13, "Kr–C": 59.86, "Molière": 75.81}, {"distance_Å": 1.4, "r²SCAN": 72.37, "LDA": 69.6, "PBE0": 72.02, "ωB97M-V": 72.5, "Hartree–Fock": 75.66, "MP2": 71.94, "CCSD(T)": 72.68, "ZBL": 59.81, "Kr–C": 38.97, "Molière": 48.11}, {"distance_Å": 1.5, "r²SCAN": 51.47, "LDA": 49.02, "PBE0": 51.16, "ωB97M-V": 51.53, "Hartree–Fock": 54.43, "MP2": 51.1, "CCSD(T)": 51.75, "ZBL": 42.17, "Kr–C": 25.52, "Molière": 30.69}, {"distance_Å": 1.6, "r²SCAN": 36.67, "LDA": 34.5, "PBE0": 36.39, "ωB97M-V": 36.69, "Hartree–Fock": 39.34, "MP2": 36.39, "CCSD(T)": 36.95, "ZBL": 30.15, "Kr–C": 16.8, "Molière": 19.66}, {"distance_Å": 1.8, "r²SCAN": 18.57, "LDA": 16.88, "PBE0": 18.35, "ωB97M-V": 18.54, "Hartree–Fock": 20.76, "MP2": 18.48, "CCSD(T)": 18.87, "ZBL": 15.98, "Kr–C": 7.369, "Molière": 8.165}, {"distance_Å": 2.0, "r²SCAN": 9.421, "LDA": 8.091, "PBE0": 9.27, "ωB97M-V": 9.375, "Hartree–Fock": 11.26, "MP2": 9.49, "CCSD(T)": 9.732, "ZBL": 8.8, "Kr–C": 3.274, "Molière": 3.433}, {"distance_Å": 2.2, "r²SCAN": 4.912, "LDA": 3.826, "PBE0": 4.801, "ωB97M-V": 4.852, "Hartree–Fock": 6.487, "MP2": 5.081, "CCSD(T)": 5.211, "ZBL": 4.994, "Kr–C": 1.47, "Molière": 1.458}, {"distance_Å": 2.4, "r²SCAN": 2.767, "LDA": 1.849, "PBE0": 2.677, "ωB97M-V": 2.683, "Hartree–Fock": 4.124, "MP2": 2.988, "CCSD(T)": 3.033, "ZBL": 2.897, "Kr–C": 0.666, "Molière": 0.624}, {"distance_Å": 2.6, "r²SCAN": 1.809, "LDA": 1.012, "PBE0": 1.728, "ωB97M-V": 1.691, "Hartree–Fock": 2.976, "MP2": 2.05, "CCSD(T)": 2.03, "ZBL": 1.709, "Kr–C": 0.303, "Molière": 0.269}, {"distance_Å": 2.8, "r²SCAN": 1.295, "LDA": 0.732, "PBE0": 1.285, "ωB97M-V": 1.276, "Hartree–Fock": 2.007, "MP2": 1.376, "CCSD(T)": 1.483, "ZBL": 1.021, "Kr–C": 0.139, "Molière": 0.117}, {"distance_Å": 3.0, "r²SCAN": 0.723, "LDA": 0.374, "PBE0": 0.716, "ωB97M-V": 0.761, "Hartree–Fock": 1.243, "MP2": 0.766, "CCSD(T)": 0.85, "ZBL": 0.616, "Kr–C": 0.064, "Molière": 0.051}, {"distance_Å": 3.25, "r²SCAN": 0.338, "LDA": 0.086, "PBE0": 0.335, "ωB97M-V": 0.343, "Hartree–Fock": 0.679, "MP2": 0.349, "CCSD(T)": 0.408, "ZBL": 0.331, "Kr–C": 0.025, "Molière": 0.018}, {"distance_Å": 3.5, "r²SCAN": 0.149, "LDA": -0.03, "PBE0": 0.149, "ωB97M-V": 0.136, "Hartree–Fock": 0.367, "MP2": 0.142, "CCSD(T)": 0.183, "ZBL": 0.179, "Kr–C": 0.009, "Molière": 0.007}, {"distance_Å": 3.75, "r²SCAN": 0.058, "LDA": -0.066, "PBE0": 0.061, "ωB97M-V": 0.04, "Hartree–Fock": 0.196, "MP2": 0.044, "CCSD(T)": 0.071, "ZBL": 0.098, "Kr–C": 0.004, "Molière": 0.002}, {"distance_Å": 4.0, "r²SCAN": 0.016, "LDA": -0.069, "PBE0": 0.021, "ωB97M-V": 0.0, "Hartree–Fock": 0.104, "MP2": 0.0, "CCSD(T)": 0.018, "ZBL": 0.054, "Kr–C": 0.001, "Molière": 0.001}], "closest_approach": {"about": "The turning point of a head-on collision with that energy in the centre-of-mass frame, by interpolating each method's energies.", "values": [{"energy_eV": 1, "distance_Å": {"r²SCAN": 2.896, "LDA": 2.606, "PBE0": 2.895, "ωB97M-V": 2.904, "Hartree–Fock": 3.09, "MP2": 2.914, "CCSD(T)": 2.945, "ZBL": 2.808, "Kr–C": 2.297, "Molière": 2.289}, "formulas'_errors_in_%_of_r²SCAN's_distance": {"ZBL": -3.0, "Kr–C": -20.7, "Molière": -21.0}, "of_the_methods_but_Hartree–Fock": {"spread_in_%_of_r²SCAN's_distance": 11.7, "against_ZBL": "they disagree on the sign"}}, {"energy_eV": 3, "distance_Å": {"r²SCAN": 2.368, "LDA": 2.265, "PBE0": 2.357, "ωB97M-V": 2.359, "Hartree–Fock": 2.595, "MP2": 2.398, "CCSD(T)": 2.405, "ZBL": 2.387, "Kr–C": 2.022, "Molière": 2.031}, "formulas'_errors_in_%_of_r²SCAN's_distance": {"ZBL": 0.8, "Kr–C": -14.6, "Molière": -14.2}, "of_the_methods_but_Hartree–Fock": {"spread_in_%_of_r²SCAN's_distance": 5.9, "against_ZBL": "they disagree on the sign"}}, {"energy_eV": 10, "distance_Å": {"r²SCAN": 1.982, "LDA": 1.943, "PBE0": 1.977, "ωB97M-V": 1.981, "Hartree–Fock": 2.041, "MP2": 1.984, "CCSD(T)": 1.992, "ZBL": 1.956, "Kr–C": 1.725, "Molière": 1.754}, "formulas'_errors_in_%_of_r²SCAN's_distance": {"ZBL": -1.3, "Kr–C": -12.9, "Molière": -11.5}, "of_the_methods_but_Hartree–Fock": {"spread_in_%_of_r²SCAN's_distance": 2.5, "against_ZBL": "they disagree on the sign"}}, {"energy_eV": 30, "distance_Å": {"r²SCAN": 1.659, "LDA": 1.639, "PBE0": 1.656, "ωB97M-V": 1.659, "Hartree–Fock": 1.684, "MP2": 1.657, "CCSD(T)": 1.662, "ZBL": 1.602, "Kr–C": 1.462, "Molière": 1.505}, "formulas'_errors_in_%_of_r²SCAN's_distance": {"ZBL": -3.5, "Kr–C": -11.9, "Molière": -9.3}, "of_the_methods_but_Hartree–Fock": {"spread_in_%_of_r²SCAN's_distance": 1.3, "against_ZBL": "all stop the atoms farther apart"}}, {"energy_eV": 100, "distance_Å": {"r²SCAN": 1.307, "LDA": 1.298, "PBE0": 1.306, "ωB97M-V": 1.307, "Hartree–Fock": 1.317, "MP2": 1.306, "CCSD(T)": 1.308, "ZBL": 1.26, "Kr–C": 1.183, "Molière": 1.24}, "formulas'_errors_in_%_of_r²SCAN's_distance": {"ZBL": -3.6, "Kr–C": -9.5, "Molière": -5.1}, "of_the_methods_but_Hartree–Fock": {"spread_in_%_of_r²SCAN's_distance": 0.8, "against_ZBL": "all stop the atoms farther apart"}}, {"energy_eV": 300, "distance_Å": {"r²SCAN": 1.02, "LDA": 1.016, "PBE0": 1.02, "ωB97M-V": 1.021, "Hartree–Fock": 1.026, "MP2": 1.021, "CCSD(T)": 1.022, "ZBL": 0.989, "Kr–C": 0.942, "Molière": 1.006}, "formulas'_errors_in_%_of_r²SCAN's_distance": {"ZBL": -3.0, "Kr–C": -7.7, "Molière": -1.4}, "of_the_methods_but_Hartree–Fock": {"spread_in_%_of_r²SCAN's_distance": 0.6, "against_ZBL": "all stop the atoms farther apart"}}, {"energy_eV": 1000, "distance_Å": {"r²SCAN": 0.746, "LDA": 0.744, "PBE0": 0.746, "ωB97M-V": 0.747, "Hartree–Fock": 0.751, "ZBL": 0.732, "Kr–C": 0.702, "Molière": 0.762}, "formulas'_errors_in_%_of_r²SCAN's_distance": {"ZBL": -1.9, "Kr–C": -6.0, "Molière": 2.1}, "of_the_methods_but_Hartree–Fock": {"spread_in_%_of_r²SCAN's_distance": 0.4, "against_ZBL": "all stop the atoms farther apart"}}, {"energy_eV": 3000, "distance_Å": {"r²SCAN": 0.535, "LDA": 0.534, "PBE0": 0.535, "ωB97M-V": 0.535, "Hartree–Fock": 0.537, "ZBL": 0.532, "Kr–C": 0.513, "Molière": 0.557}, "formulas'_errors_in_%_of_r²SCAN's_distance": {"ZBL": -0.6, "Kr–C": -4.2, "Molière": 4.1}, "of_the_methods_but_Hartree–Fock": {"spread_in_%_of_r²SCAN's_distance": 0.2, "against_ZBL": "all stop the atoms farther apart"}}]}, "momentum_transfer_cross_section": {"about": "The classical scattering integral of 1 − cos θ over the impact area, at that energy in the centre-of-mass frame, by our own quadrature. A calculated curve counts only where it's positive, so the pair's attraction is left out. The nuclear stopping is the energy that the moving atom loses to one at rest, integrated over the impact area, and so is that area times half its loss in a head-on collision. It's for the elements' mean masses, and leaves out electronic stopping.", "values": [{"energy_eV": 100, "area_Å²": {"r²SCAN": 6.22, "LDA": 6.14, "PBE0": 6.21, "ωB97M-V": 6.23, "Hartree–Fock": 6.33, "MP2": 6.2, "CCSD(T)": 6.23, "ZBL": 5.75, "Kr–C": 4.99, "Molière": 5.41}, "formulas'_errors_in_%_of_r²SCAN's_area": {"ZBL": -7.6, "Kr–C": -19.8, "Molière": -13.0}, "nuclear_stopping": {"Sb on Xe": {"energy_in_the_laboratory_eV": 193, "eV_Å²": {"r²SCAN": 599.0, "ZBL": 553.0}}, "Xe on Sb": {"energy_in_the_laboratory_eV": 208, "eV_Å²": {"r²SCAN": 646.0, "ZBL": 597.0}}}}, {"energy_eV": 300, "area_Å²": {"r²SCAN": 3.86, "LDA": 3.83, "PBE0": 3.86, "ωB97M-V": 3.87, "Hartree–Fock": 3.9, "MP2": 3.86, "CCSD(T)": 3.87, "ZBL": 3.61, "Kr–C": 3.25, "Molière": 3.66}, "formulas'_errors_in_%_of_r²SCAN's_area": {"ZBL": -6.5, "Kr–C": -15.8, "Molière": -5.3}, "nuclear_stopping": {"Sb on Xe": {"energy_in_the_laboratory_eV": 578, "eV_Å²": {"r²SCAN": 1110.0, "ZBL": 1040.0}}, "Xe on Sb": {"energy_in_the_laboratory_eV": 623, "eV_Å²": {"r²SCAN": 1200.0, "ZBL": 1120.0}}}}, {"energy_eV": 1000, "area_Å²": {"r²SCAN": 2.16, "LDA": 2.14, "PBE0": 2.16, "ωB97M-V": 2.16, "Hartree–Fock": 2.18, "ZBL": 2.04, "Kr–C": 1.87, "Molière": 2.19}, "formulas'_errors_in_%_of_r²SCAN's_area": {"ZBL": -5.5, "Kr–C": -13.3, "Molière": 1.3}, "nuclear_stopping": {"Sb on Xe": {"energy_in_the_laboratory_eV": 1927, "eV_Å²": {"r²SCAN": 2080.0, "ZBL": 1960.0}}, "Xe on Sb": {"energy_in_the_laboratory_eV": 2078, "eV_Å²": {"r²SCAN": 2240.0, "ZBL": 2110.0}}}}, {"energy_eV": 3000, "area_Å²": {"r²SCAN": 1.14, "LDA": 1.14, "PBE0": 1.14, "ωB97M-V": 1.14, "Hartree–Fock": 1.15, "ZBL": 1.12, "Kr–C": 1.04, "Molière": 1.23}, "formulas'_errors_in_%_of_r²SCAN's_area": {"ZBL": -2.0, "Kr–C": -9.3, "Molière": 7.6}, "nuclear_stopping": {"Sb on Xe": {"energy_in_the_laboratory_eV": 5782, "eV_Å²": {"r²SCAN": 3300.0, "ZBL": 3230.0}}, "Xe on Sb": {"energy_in_the_laboratory_eV": 6235, "eV_Å²": {"r²SCAN": 3560.0, "ZBL": 3480.0}}}}]}, "electronic_states": {"about": "In r²SCAN. The screening is the energy as a share of the bare nuclei's repulsion. The spin is the excess of electrons with one spin over those with the other, or 2S. Where S² is well over S(S + 1), the determinant mixes several spin states, and its spin needn't be the true ground state's. Other methods' spins are given where their lowest configuration's differs. A dipole is positive if the second atom's end is. The next configuration's energy is over the lowest's, and is given only where one that was run lies within 1 eV. It has to differ in its numbers of σ, π, δ or φ electrons, or of doubly filled orbitals.", "values": [{"distance_Å": 0.35, "screening": 0.0874, "electrons": "39 σ, 42 π, 20 δ, 4 φ", "spin": 3, "S²": 3.75, "highest_filled_level_eV": -2.45, "dipole_D": 0.44, "spin_in_other_methods": {"LDA": 1, "ωB97M-V": 1}, "next_configuration_eV": 0.1, "starts_tried": 16}, {"distance_Å": 0.4, "screening": 0.0701, "electrons": "38 σ, 43 π, 20 δ, 4 φ", "spin": 3, "S²": 3.76, "highest_filled_level_eV": -3.08, "dipole_D": 2.1, "starts_tried": 17}, {"distance_Å": 0.45, "screening": 0.0568, "electrons": "38 σ, 43 π, 20 δ, 4 φ", "spin": 1, "S²": 0.75, "highest_filled_level_eV": -5.68, "dipole_D": 0.37, "starts_tried": 9}, {"distance_Å": 0.5, "screening": 0.0467, "electrons": "38 σ, 43 π, 20 δ, 4 φ", "spin": 1, "S²": 0.75, "highest_filled_level_eV": -6.2, "dipole_D": -0.05, "starts_tried": 12}, {"distance_Å": 0.6, "screening": 0.0314, "electrons": "39 σ, 44 π, 20 δ, 2 φ", "spin": 3, "S²": 3.76, "highest_filled_level_eV": -4.34, "dipole_D": 0.15, "spin_in_other_methods": {"Hartree–Fock": 1}, "next_configuration_eV": 0.56, "starts_tried": 25}, {"distance_Å": 0.7, "screening": 0.0218, "electrons": "40 σ, 45 π, 20 δ", "spin": 1, "S²": 0.76, "highest_filled_level_eV": -3.72, "dipole_D": 0.49, "spin_in_other_methods": {"PBE0": 3, "ωB97M-V": 3, "Hartree–Fock": 3}, "next_configuration_eV": 0.0, "starts_tried": 25}, {"distance_Å": 0.8, "screening": 0.0159, "electrons": "42 σ, 46 π, 17 δ", "spin": 3, "S²": 3.77, "highest_filled_level_eV": -3.59, "dipole_D": -0.82, "next_configuration_eV": 0.01, "starts_tried": 26}, {"distance_Å": 0.9, "screening": 0.0115, "electrons": "43 σ, 46 π, 16 δ", "spin": 3, "S²": 3.76, "highest_filled_level_eV": -2.58, "dipole_D": 0.69, "next_configuration_eV": 0.41, "starts_tried": 21}, {"distance_Å": 1.0, "screening": 0.00825, "electrons": "42 σ, 47 π, 16 δ", "spin": 1, "S²": 0.76, "highest_filled_level_eV": -2.73, "dipole_D": 1.48, "next_configuration_eV": 0.79, "starts_tried": 15}, {"distance_Å": 1.1, "screening": 0.006, "electrons": "42 σ, 47 π, 16 δ", "spin": 1, "S²": 0.76, "highest_filled_level_eV": -3.01, "dipole_D": 2.29, "starts_tried": 14}, {"distance_Å": 1.2, "screening": 0.00445, "electrons": "42 σ, 47 π, 16 δ", "spin": 1, "S²": 0.76, "highest_filled_level_eV": -3.2, "dipole_D": 2.86, "starts_tried": 14}, {"distance_Å": 1.3, "screening": 0.00336, "electrons": "42 σ, 47 π, 16 δ", "spin": 1, "S²": 0.76, "highest_filled_level_eV": -3.32, "dipole_D": 3.22, "starts_tried": 14}, {"distance_Å": 1.4, "screening": 0.00255, "electrons": "42 σ, 47 π, 16 δ", "spin": 1, "S²": 0.76, "highest_filled_level_eV": -3.4, "dipole_D": 3.46, "starts_tried": 14}, {"distance_Å": 1.5, "screening": 0.00195, "electrons": "42 σ, 47 π, 16 δ", "spin": 1, "S²": 0.76, "highest_filled_level_eV": -3.46, "dipole_D": 3.62, "starts_tried": 14}, {"distance_Å": 1.6, "screening": 0.00148, "electrons": "42 σ, 47 π, 16 δ", "spin": 1, "S²": 0.76, "highest_filled_level_eV": -3.5, "dipole_D": 3.74, "starts_tried": 11}, {"distance_Å": 1.8, "screening": 0.000843, "electrons": "42 σ, 47 π, 16 δ", "spin": 1, "S²": 0.76, "highest_filled_level_eV": -3.59, "dipole_D": 3.86, "starts_tried": 8}, {"distance_Å": 2.0, "screening": 0.000475, "electrons": "42 σ, 47 π, 16 δ", "spin": 1, "S²": 0.76, "highest_filled_level_eV": -3.67, "dipole_D": 3.83, "starts_tried": 8}, {"distance_Å": 2.2, "screening": 0.000273, "electrons": "42 σ, 47 π, 16 δ", "spin": 1, "S²": 0.76, "highest_filled_level_eV": -3.74, "dipole_D": 3.69, "starts_tried": 9}, {"distance_Å": 2.4, "screening": 0.000167, "electrons": "42 σ, 47 π, 16 δ", "spin": 1, "S²": 0.76, "highest_filled_level_eV": -3.81, "dipole_D": 3.46, "starts_tried": 9}, {"distance_Å": 2.6, "screening": 0.000119, "electrons": "42 σ, 47 π, 16 δ", "spin": 1, "S²": 0.76, "highest_filled_level_eV": -3.88, "dipole_D": 3.15, "next_configuration_eV": 0.48, "starts_tried": 9}, {"distance_Å": 2.8, "screening": 9.14e-05, "electrons": "43 σ, 46 π, 16 δ", "spin": 3, "S²": 3.75, "highest_filled_level_eV": -3.99, "dipole_D": 1.9, "spin_in_other_methods": {"LDA": 1, "ωB97M-V": 1}, "next_configuration_eV": 0.14, "starts_tried": 11}, {"distance_Å": 3.0, "screening": 5.47e-05, "electrons": "43 σ, 46 π, 16 δ", "spin": 3, "S²": 3.75, "highest_filled_level_eV": -4.5, "dipole_D": 1.48, "next_configuration_eV": 0.61, "starts_tried": 11}, {"distance_Å": 3.25, "screening": 2.77e-05, "electrons": "43 σ, 46 π, 16 δ", "spin": 3, "S²": 3.75, "highest_filled_level_eV": -4.98, "dipole_D": 1.02, "starts_tried": 11}, {"distance_Å": 3.5, "screening": 1.31e-05, "electrons": "43 σ, 46 π, 16 δ", "spin": 3, "S²": 3.75, "highest_filled_level_eV": -5.32, "dipole_D": 0.66, "starts_tried": 11}, {"distance_Å": 3.75, "screening": 5.44e-06, "electrons": "43 σ, 46 π, 16 δ", "spin": 3, "S²": 3.75, "highest_filled_level_eV": -5.53, "dipole_D": 0.41, "starts_tried": 11}, {"distance_Å": 4.0, "screening": 1.64e-06, "electrons": "43 σ, 46 π, 16 δ", "spin": 3, "S²": 3.75, "highest_filled_level_eV": -5.67, "dipole_D": 0.24, "starts_tried": 11}]}, "convergence_with_the_basis": [{"distance_Å": 0.5, "r²SCAN_eV": {"double_zeta": 3752.8, "triple_zeta": 3700.7, "quadruple_zeta": 3669.5}, "triple_over_quadruple_in_%": 0.9}, {"distance_Å": 1.0, "r²SCAN_eV": {"double_zeta": 332.0, "triple_zeta": 327.1, "quadruple_zeta": 326.1}, "triple_over_quadruple_in_%": 0.3}, {"distance_Å": 1.6, "r²SCAN_eV": {"double_zeta": 37.03, "triple_zeta": 36.67, "quadruple_zeta": 36.44}, "triple_over_quadruple_in_%": 0.6}, {"distance_Å": 2.4, "r²SCAN_eV": {"double_zeta": 2.857, "triple_zeta": 2.767, "quadruple_zeta": 2.73}, "triple_over_quadruple_in_%": 1.4}], "against_VASP": {"about": "How close VASP's PAW files can come. These are other runs than those above: r²SCAN without spin and with Fermi smearing of 0.3 eV, for the pair and its atoms, so that both codes treat spin and occupations alike. The values are free energies. VASP had its PBE-made files, a cubic box of 11 Å and the stated cutoff. Its error is against PySCF with all electrons, and includes those of its frozen cores, its overlapping spheres, its cutoff and its box, and that of PySCF's basis. The box's reached 3.5% in tests with Cs, at 3 eV. VASP's error is given as a percentage only where the all-electron repulsion is over 3 eV. A null is a run that didn't converge or finish, as VASP's may not where its spheres overlap far.", "values": [{"distance_Å": 1.1, "all_electrons_eV": 215.3, "VASP_eV": {"Sb and Xe at 400 eV": 168.0, "Sb_sv_GW and Xe_sv_GW at 900 eV": 225.4}, "error_in_%": {"Sb and Xe at 400 eV": -22.0, "Sb_sv_GW and Xe_sv_GW at 900 eV": 4.7}}, {"distance_Å": 1.2, "all_electrons_eV": 146.1, "VASP_eV": {"Sb and Xe at 400 eV": 127.9, "Sb_sv_GW and Xe_sv_GW at 900 eV": 155.8}, "error_in_%": {"Sb and Xe at 400 eV": -12.5, "Sb_sv_GW and Xe_sv_GW at 900 eV": 6.6}}, {"distance_Å": 1.3, "all_electrons_eV": 101.4, "VASP_eV": {"Sb and Xe at 400 eV": 96.33, "Sb_sv_GW and Xe_sv_GW at 900 eV": 108.0}, "error_in_%": {"Sb and Xe at 400 eV": -5.0, "Sb_sv_GW and Xe_sv_GW at 900 eV": 6.5}}, {"distance_Å": 1.4, "all_electrons_eV": 71.27, "VASP_eV": {"Sb and Xe at 400 eV": 71.63, "Sb_sv_GW and Xe_sv_GW at 900 eV": 74.56}, "error_in_%": {"Sb and Xe at 400 eV": 0.5, "Sb_sv_GW and Xe_sv_GW at 900 eV": 4.6}}, {"distance_Å": 1.5, "all_electrons_eV": 50.37, "VASP_eV": {"Sb and Xe at 400 eV": 52.43, "Sb_sv_GW and Xe_sv_GW at 900 eV": 51.51}, "error_in_%": {"Sb and Xe at 400 eV": 4.1, "Sb_sv_GW and Xe_sv_GW at 900 eV": 2.3}}, {"distance_Å": 1.6, "all_electrons_eV": 35.57, "VASP_eV": {"Sb and Xe at 400 eV": 37.75, "Sb_sv_GW and Xe_sv_GW at 900 eV": 35.8}, "error_in_%": {"Sb and Xe at 400 eV": 6.1, "Sb_sv_GW and Xe_sv_GW at 900 eV": 0.6}}, {"distance_Å": 1.8, "all_electrons_eV": 17.47, "VASP_eV": {"Sb and Xe at 400 eV": 18.78, "Sb_sv_GW and Xe_sv_GW at 900 eV": 17.39}, "error_in_%": {"Sb and Xe at 400 eV": 7.5, "Sb_sv_GW and Xe_sv_GW at 900 eV": -0.5}}, {"distance_Å": 2.0, "all_electrons_eV": 8.343, "VASP_eV": {"Sb and Xe at 400 eV": 9.008, "Sb_sv_GW and Xe_sv_GW at 900 eV": 8.281}, "error_in_%": {"Sb and Xe at 400 eV": 8.0, "Sb_sv_GW and Xe_sv_GW at 900 eV": -0.7}}, {"distance_Å": 2.2, "all_electrons_eV": 3.854, "VASP_eV": {"Sb and Xe at 400 eV": 4.189, "Sb_sv_GW and Xe_sv_GW at 900 eV": 3.82}, "error_in_%": {"Sb and Xe at 400 eV": 8.7, "Sb_sv_GW and Xe_sv_GW at 900 eV": -0.9}}, {"distance_Å": 2.4, "all_electrons_eV": 1.728, "VASP_eV": {"Sb and Xe at 400 eV": 1.893, "Sb_sv_GW and Xe_sv_GW at 900 eV": 1.709}}]}, "run_times": ["a free atom's levels in PySCF, in r²SCAN and then Hartree–Fock, to choose its frozen core, 2 runs (1 atoms): 4 to 17 s each on 16 vCPUs (AMD EPYC).", "all-electron runs of a free atom in PySCF: a search of its configurations in r²SCAN, and then LDA, PBE0, ωB97M-V, Hartree–Fock, MP2 and CCSD(T), 2 runs (1 atoms): 33 to 137 s each on 16 vCPUs (AMD EPYC).", "all-electron runs of the pair at each distance in PySCF: a search of its configurations in r²SCAN, and then LDA, PBE0, ωB97M-V, Hartree–Fock, MP2 and CCSD(T) (2 atoms): 6,208 s on 32 vCPUs (AMD EPYC).", "a search of the pair's configurations, in all-electron Hartree–Fock in PySCF (2 atoms): 906 s on 32 vCPUs (AMD EPYC).", "all-electron r²SCAN single points without spin in PySCF, of the pair and its atoms (2 atoms): 160 s on 16 vCPUs (AMD EPYC)."]}